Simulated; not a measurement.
{"formula": "Rb2EuMgSb2", "space_group": "P-4m2", "property": "orbital make-up of the electronic states", "method": {"name": "r²SCAN+rVV10, with Löwdin's projections of the states", "program": "our DFT code", "known_error": "In our tests on 61 crystals, our DFT code and VASP agreed within 0.05 eV on a centre and 1 point on a share nine times in ten, but another choice of orbitals often changes a share by 10 to 60% of itself, and typically moves a centre by 0.1 eV, or by 0.3 for an early metal's d and 0.7 for a metal's p."}, "notes": ["Our DFT code projects the states on free atoms' orbitals, made orthogonal by Löwdin's method, and our own script averages over energy, so counts and shares are approximate.", "A shell's centre is the mean energy of the middle 80% of its filled states, over all its element's atoms, and its marks are the means around their 10% and 90% points. Its count includes its share of the bonds, so a formally empty shell has one too.", "Energies are from the valence-band top, and states are counted down to −12 eV, or −17 for Rb 4p, Eu 5d, Sb 5s and Sb 5p. A shell may have gaps between its marks, so its centre is a mean and needn't be a level. Weight in a distant band can pull a mark far out, and the centre too.", "The shares of the highest filled and the lowest empty state are means over any states that are degenerate with them. Those within 0.3 eV can differ, since a flatter band nearby can outweigh that state.", "The d shell of Eu is wide enough to take in part of the neighbours' states, so its weight in the filled states can be too high.", "These states are calculated without spin–orbit coupling, which would split Eu 4f, Rb 4p and Sb 5p, and could mix or swap the make-up of the band edges.", "The remaining notes are on the crystal's structure and ground state.", "r²SCAN can make the volume of a compound of divalent Eu 5% too small.", "r²SCAN puts europium's filled 4f states too high, so the real gap may be much wider than r²SCAN's.", "The ground state's two gaps alone don't show whether spin–orbit coupling has inverted the bands.", "With spin–orbit coupling a gap in r²SCAN+rVV10 is usually too narrow, unless the bands are inverted, so it needn't be nearer the real one than the gap without.", "r²SCAN+rVV10 can choose the wrong magnetic order, or give one to a crystal that really has none."], "caution": "Some of these results are doubtful; see the notes after them.", "values": {"filled_shells": {"Rb 4p": {"electrons_per_atom": 6.0, "centre_eV": -12.93, "lower_mark_eV": -13.0, "upper_mark_eV": -12.8}, "Eu 5d": {"electrons_per_atom": 1.8, "centre_eV": null, "lower_mark_eV": null, "upper_mark_eV": -1.6}, "Eu 4f": {"electrons_per_atom": 6.9, "centre_eV": -0.04, "lower_mark_eV": -0.1, "upper_mark_eV": 0.0}, "Sb 5s": {"electrons_per_atom": 1.6, "centre_eV": -9.03, "lower_mark_eV": -9.3, "upper_mark_eV": -8.3}, "Sb 5p": {"electrons_per_atom": 4.3, "centre_eV": -2.1, "lower_mark_eV": -3.4, "upper_mark_eV": -1.6}}, "shares_within_0.3_eV_of_the_valence_band_top_percent": {"Eu 4f": 97, "Sb 5p": 1, "Eu 5d": 1, "the rest": 1}, "shares_within_0.3_eV_of_the_conduction_band_bottom_percent": {"Eu 4f": 15, "Sb 5s": 13, "Eu 5d": 11, "Sb 5p": 8, "the rest": 52}, "shares_of_the_highest_filled_state_percent": {"Eu 4f": 98, "Sb 5p": 1, "Eu 5d": 1}, "shares_of_the_lowest_empty_state_percent": {"Eu 4f": 37, "Sb 5s": 15, "Sb 5p": 3, "Eu 5d": 2, "the rest": 43}}, "structure": {"cell": {"a": 5.161, "c": 8.558}, "sites": [["Rb", "2g", 0, 0.5, 0.3595], ["Eu", "1a", 0, 0, 0], ["Mg", "1b", 0.5, 0.5, 0], ["Sb", "2g", 0, 0.5, 0.7981]], "relaxed_in": "r²SCAN+rVV10", "starting_structure": "a calculated one from the Open Quantum Materials Database"}, "ground_state": {"method": "r²SCAN+rVV10", "program": "our DFT code", "energy_above_hull_meV_per_atom": 19, "magnetic_order": "antiferromagnetic"}, "notes_on_the_results": {"notes": ["Part of Eu 5d lies far down, among the s bands, which pull its lower mark down to −9.0 eV, and can pull its centre too, which comes out at −3.09 eV, so neither is given as a value.", "The highest energy at which Rb 4p holds most of the states is −12.84 eV, and the next band begins 3.20 eV above that.", "The rest of the states lies in shells that aren't named, such as most elements' outer s, or in no orbital, as between the atoms. At the conduction-band bottom it is so large that the named shells are a poor description. Most metals' empty p shells aren't projected on, so their neighbours' counts and shares take in part of that weight."]}, "run_times": {"this_property": ["Our DFT code, r²SCAN+rVV10 single point with density of states (12 atoms, 4×4×4 k-mesh, 448-point k-mesh for the density of states, spin-polarised): 44 s on 16 vCPUs (AMD EPYC)."]}}